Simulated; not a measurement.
{"formula": "Zn3O(SO4)2", "space_group": "P2_1/m", "property": "self-trapping of a carrier as a small polaron", "of": {"carrier": "electron"}, "method": {"name": "r²SCAN supercell at one k-point, searched from several distortions in PBEsol, with the carrier's self-interaction avoided by taking its energy from an orbital of the distorted, neutral cell and its forces from a run with a twentieth of it, and corrected for the cell's size", "program": "VASP 6.6.1, with our DFT code for the permittivities, and pydefect 0.10.1 for the correction", "known_error": "In 34 cases in oxides and halides, of which only three were free holes, it agreed with measurement on whether a carrier traps itself."}, "notes": ["A starting distortion around a single atom was calculated for Zn, and for no other element.", "The remaining notes are on the crystal's structure and ground state.", "The gap in r²SCAN is typically 20 to 30% too narrow, by our tests."], "values": {"trapping_energy_eV": 0.0}, "structure": {"cell": {"a": 7.397, "b": 6.651, "c": 7.934, "beta": 117.83}, "sites": [["Zn", "2a", 0, 0, 0], ["Zn", "2e", 0.1662, 0.25, 0.7778], ["Zn", "2e", 0.3743, 0.25, 0.2572], ["S", "2e", 0.5556, 0.25, 0.7143], ["S", "2e", 0.8489, 0.25, 0.3], ["O", "2e", 0.1301, 0.25, 0.008], ["O", "2e", 0.3983, 0.25, 0.5135], ["O", "2e", 0.4529, 0.25, 0.8351], ["O", "2e", 0.6333, 0.25, 0.2556], ["O", "2e", 0.9775, 0.25, 0.506], ["O", "4f", 0.1085, 0.5698, 0.7869], ["O", "4f", 0.3108, 0.5703, 0.2422]], "relaxed_in": "r²SCAN", "starting_structure": "a measured one from the Crystallography Open Database"}, "ground_state": {"method": "r²SCAN", "program": "our DFT code", "energy_above_hull_meV_per_atom": 6, "magnetic_order": "none"}, "notes_on_the_results": {"notes": ["The supercell has 84 atoms, and its images lie 9.9 Å apart. In that cell, at one mean-value k-point, away from Γ, VASP relaxed four starting distortions with PBEsol, and then with r²SCAN the two lowest that stayed localised and the likeliest that didn't. In r²SCAN, at that k-point, the undistorted cell's lowest empty orbital is 48% on Zn, 44% on O and 9% on S, counting only what lies within spheres about the atoms, which would miss much of it if it is s-like. The electron's level is the energy of the lowest empty orbital of the distorted, neutral cell.", "A localised electron is only metastable, and costs 0.09 eV more than a free one at the conduction-band bottom. So the trapping energy is given as 0, though that cost is within this method's error. Its level lies 1.96 eV below that edge, and the distortion costs 2.05 eV.", "56% of its orbital is on one Zn, with 16% in all on two O nearby. The Zn's 5 bonds to O, of 1.95 to 2.18 Å, lengthen by between 0.13 and 0.45 Å. The Zn moves 0.22 Å relative to those neighbours.", "These energies already include pydefect's correction for the cell's small size, mostly for the ions' polarisation beyond it. It lowers the electron's energy by 0.49 eV and deepens its level by 0.97 eV, but those parts depend on the supercell, and only the totals belong to the crystal. The correction uses a high-frequency permittivity of 2.8, and a static permittivity of 7.2 to 14.0 by axis."]}, "run_times": {"this_property": ["Our DFT code, r²SCAN single point (28 atoms, 36 k-points): 11 s on 4 vCPUs (AMD EPYC).", "Our DFT code, r²SCAN DFPT Γ-point phonons, permittivity and Born charges with their ground state (28 atoms, 36 k-points, further k-points of its own for the field's response): 91 s on 16 vCPUs (AMD EPYC).", "pydefect, finite-size charge corrections, 6 runs: 2 to 5 s each on 4 vCPUs (AMD EPYC), summing to 20 s."]}}